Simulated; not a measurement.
{"formula": "MgNi2Zn2", "space_group": "P4/mbm", "property": "Bader charges", "method": {"name": "r²SCAN, with Bader's analysis of the density", "program": "our DFT code", "known_error": "In our tests on over 100 crystals, our DFT code's and VASP's mean charges of an element differed by 0.01 e in the median, and by about 0.3 e at most, in perchlorates, where our DFT code's match a calculation with all the electrons."}, "notes": ["A Bader charge is not an oxidation state: in a salt it's usually smaller, and in an alloy it also counts how the atoms share the space.", "Our own script averages the atoms' charges, and gives any maximum of the density on a bond between two like atoms of a non-metal or metalloid to those atoms.", "Electrons between the atoms, as in an electride, count as an atom's unless the density has a maximum there."], "structure": {"cell": {"a": 6.954, "c": 2.723}, "sites": [["Mg", "2a", 0, 0, 0], ["Ni", "4h", 0.1687, 0.6687, 0.5], ["Zn", "4g", 0.3716, 0.8716, 0]], "relaxed_in": "r²SCAN", "starting_structure": "a calculated one from the Alexandria database"}, "values": {"mean_charges_e": {"Mg": 1.54, "Ni": -0.67, "Zn": -0.11}, "mean_basin_volumes_Å3": {"Mg": 6.1, "Ni": 16.2, "Zn": 13.7}}, "ground_state": {"method": "r²SCAN", "program": "our DFT code", "energy_above_hull_meV_per_atom": 77, "magnetic_order": "none"}, "run_times": {"this_property": ["Our DFT code, r²SCAN single point with Bader charges (10 atoms, 648 k-points): 44 s on 4 vCPUs (Intel Xeon)."]}}